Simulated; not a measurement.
{"formula": "La2Sn2O7", "space_group": "Fd-3m", "property": "surface energy and band edges", "of": {"face": "(1 1 0)", "terminations": ["2 O, with LaSn at 0.34 Å beneath it as cut", "LaSnO3, with 2 O at 1.55 Å beneath it as cut"]}, "method": {"name": "r²SCAN on a slab, with HSE06 for the band edges that are marked so", "program": "dft", "known_error": "We haven't tested such a face's values against measurement."}, "notes": ["The surface stress is rough: in our test on one face of a metal, it went from 0.8 to 1.9 N/m with the mesh and the thickness.", "The cut breaks 9.8 La–O (2.32 to 2.63 Å) and 7.4 Sn–O (2.08 Å) bonds per nm², for the two new faces together.", "The slab's two sides differ, so its energy and stress are their means, and any pair of numbers is in the order of the terminations.", "The slab is bare and stoichiometric. A learned potential (PET-OMat) chose its cut and starting positions, from which r²SCAN relaxed it, with its middle held. A reconstruction may have been missed.", "The values leave out spin–orbit coupling.", "The remaining notes are on the crystal's structure and ground state.", "The gap in r²SCAN is typically 20 to 30% too narrow, by our tests."], "caution": "Some of these results are doubtful; see the notes after them.", "structure": {"origin_choice": 2, "cell": {"a": 10.728}, "sites": [["La", "16c", 0, 0, 0], ["Sn", "16d", 0.5, 0.5, 0.5], ["O", "8a", 0.125, 0.125, 0.125], ["O", "48f", 0.4201, 0.125, 0.125]], "relaxed_in": "r²SCAN", "starting_structure": "a calculated one from the Materials Project", "slab": {"atoms": 110, "thickness_A": 19.0, "surface_cell": {"a": 7.59, "b": 10.73, "gamma": 90.0}}}, "values": {"mean_surface_energy_J_per_m2": 1.48, "ionisation_energy_eV": null, "electron_affinity_eV": null, "mean_tensile_surface_stress_averaged_over_directions_N_per_m": 1.1, "outer_atoms_move_out_from_slab_middle_A": [{"O": -0.04}, {"La": -0.1, "Sn": -0.15, "O": {"least": -0.06, "greatest": 0.4}}]}, "ground_state": {"method": "r²SCAN", "program": "dft", "energy_above_hull_meV_per_atom": 0, "magnetic_order": "none"}, "notes_on_the_results": {"notes": ["Once relaxed, the slab seems to have an electric field inside, which tilts its levels from one face to the other. So its levels are unreliable, and aren't given as values.", "The slab has no gap, because its faces have states of their own or charge passes between them. Moments or a larger reconstruction could open a gap and lower the energy.", "The surface stress isn't converged with thickness: a thinner slab gives 1.3 N/m."]}, "run_times": {"this_property": ["The learned potential PET-OMat, first guess at the structure, which DFT may not use (22 atoms): 9 s on 4 vCPUs (AMD EPYC).", "The learned potential PET-OMat, screening and relaxations of candidate slabs, 5 runs: from 49 s (at most 128 atoms, 1 face) to 5.7 min (at most 128 atoms, 7 faces) on 16 vCPUs, summing to 13 min.", "r²SCAN single point, 16 runs: from 46 s (22 atoms, 704 k-points) to 39 min (176 atoms, 9 k-points, cell with vacuum) on 16 vCPUs, summing to 2.7 h.", "r²SCAN single point, 4 runs (22 atoms): from 14 s (36 k-points) to 26 s (90 k-points) on 4 vCPUs, summing to 78 s.", "r²SCAN single point, 6 runs (cell with vacuum): from 17 min (110 atoms, 32 k-points) to 2.8 h (176 atoms, 32 k-points) on 32 vCPUs (AMD EPYC), summing to 8.3 h.", "r²SCAN relaxation in a fixed cell, 5 runs (cell with vacuum): from 5.0 min (66 atoms, 6 k-points, 6 steps) to 82 min (110 atoms, 20 k-points, 9 steps) on 16 vCPUs (AMD EPYC), summing to 3.0 h.", "r²SCAN relaxation in a fixed cell (176 atoms, 15 k-points, cell with vacuum, 7 steps): 2.3 h on 32 vCPUs (AMD EPYC).", "r²SCAN single point with band energies (176 atoms, 32 k-points, bands at 15 k-points, cell with vacuum): 2.3 h on 32 vCPUs (AMD EPYC).", "r²SCAN single point with band energies, 2 runs (22 atoms, bands at 1 k-point): 5 s (3×3×3 k-mesh) and 6 s (16 k-points) on 4 vCPUs.", "HSE06 single point, 2 runs: 34 s (22 atoms, 16 k-points) and 2.3 h (66 atoms, 6 k-points, cell with vacuum) on 16 vCPUs (AMD EPYC).", "HSE06 single point, out of memory (110 atoms, 9 k-points, cell with vacuum): 70 s on 16 vCPUs (AMD EPYC).", "Together these used 547 vCPU-hours.", "These runs were for 6 cuts of its faces together."]}}